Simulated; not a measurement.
{"material": "amorphous SiO₂/largely crystalline HfO₂ with an oxide layer of Sm, at 10.9×10¹⁴ cations/cm²", "family": "thinner and thicker dipole layers between amorphous silica and largely crystalline hafnia", "design": {"dopant": "Sm", "codopant": null, "share": 50, "cations": 12}, "added_cations_1e14_per_cm2": {"Sm": 10.88}, "method": "Learned potentials made this structure. NEP89 quenched the two films, and PET-MAD relaxed them, and then, with every mass set to 25 u, melted the middle of the stack at 5000 K, held it at 3200 K for 4.5 ps, cooled it to 1400 K in 9 ps and then to 100 K, and relaxed it. r²SCAN in our DFT code at 500 eV (PAW, Γ point, dipole correction) then relaxed it for up to 12 steps, towards 0.12 eV/Å. Atoms tagged 0 stayed where the potentials put them, and those tagged 2 moved as one body. The undoped stacks' and crystalline oxides' values were calculated beforehand in our DFT code, with the same PAW files. A threshold shift is the vacuum step of a blank, which is the same stack with a layer of HfO₂, less this stack's. The learned potential is poor for open 4f shells, so it melted Y in place of Sm, and only the DFT relaxation tells the two apart. There Sm is trivalent, with its 4f electrons held in the core, so their levels are left out of the gap. The blank's layer has as many cations as this one. What HSE06 adds to the blank is taken from a blank with eight. No cell was tested for whether bonds still join the silica to the hafnia.", "check_against_measurements": "At this dose the method failed its check. With La, Al and Y, mean shifts from the blank were 0.37 V off, where predicting no shift gives 0.29, though the three came out in the measured order. From the stack with no layer, which wasn't the check's zero, they were 0.20 V off. The measured values were interpolated or scaled from other doses, and the other elements and quantities are unchecked at this one. No measured shift was compared for Sm.", "limits": "There is no silicon channel, gate metal or fixed charge, and the layer was put at the interface by hand. The potentials have no explicit long-range electrostatics. PET-MAD's energies favour large dipoles more than r²SCAN's do, so it probably exaggerates differences between layers. The slab's free faces can set its gap. The melt's height is fixed by an assumed volume for each oxide, which the added thickness mostly repeats.", "note": "This is one small glass. Its step scatters from glass to glass by 0.6 to 1.2 V, depending on the layer, so only the mean of many is a prediction. A state's shares are as our DFT code divides it among the atoms, and another division would give other shares.", "caution": "Some of these results are doubtful; see the notes after them.", "zero_of_the_shifts": "The blank only adds HfO₂ to HfO₂, which should shift nothing, yet its vacuum step lies 0.41 ± 0.05 V from that of the stack with no layer, for an unknown cause. So the zero of these shifts is unsure by about that much, and those from the blank were mostly more negative than the measured ones.", "threshold_shift_of_all_cells_V": {"mean": -0.687, "standard_error": 0.083, "cells": 125, "mean_from_the_stack_with_no_layer": -0.275}, "r2SCAN": {"vacuum_step_hafnia_less_silica_eV": -2.401, "slab_gap_eV": 3.551, "highest_filled_state_shares": {"O": 0.94, "Si": 0.03, "Hf": 0.0, "Sm": 0.03}, "lowest_empty_state_shares": {"O": 0.4, "Si": 0.0, "Hf": 0.6, "Sm": 0.0}, "threshold_shift_V": 1.657, "largest_force_left_eV_per_angstrom": 0.355, "dopants": {"Sm": {"effective_coordination_number": 5.54, "oxygen_bond_angstrom": 2.332, "share_of_its_oxygens_on_Si": 0.51, "share_of_its_oxygens_on_Hf": 0.51}}, "Si_O_Si_bridges": 37, "oxygens_on_one_Si": 22, "O_O_bonds": 0}, "structure_from_the_learned_potentials": {"cell_angstrom": [10.5, 10.5, 31.0], "elements": "O O O Si O Si O Si O O O Si Si O Si O Si O O Si O O O Si Si O O O Si Si O Si O Si O Si O Si O Si O O Si O Si O O O O Si O O O O O O O O O O Si O Si O Si O O O O O Si O Hf Hf O Hf O O O O O O Hf O Hf Hf O Hf O Hf O O O O O Hf Hf Hf O O Hf O Hf O O O O Hf Hf O O O Hf O O O Hf O O Hf O O O Hf O O O O O O Hf O Hf O O O Hf O O Hf O O Hf O Sm O Sm Sm Sm Sm Sm O O O O O O O O Sm Sm O O O O O O O Sm O Sm O Sm Sm", "tags": "111010011010001111101001000000111001010101100100101101010011110010001110222112122122121111221112111212121121212122121122212221212111212212121221111111111111111111111111111111", "positions_angstrom": [[2.65, 5.656, 10.053], [1.375, 0.595, 14.821], [4.595, 0.422, 9.986], [3.048, 6.274, 8.606], [5.759, 6.013, 10.216], [3.704, 4.766, 6.141], [3.866, 1.414, 7.651], [2.861, 9.1, 18.238], [9.859, 6.184, 15.839], [5.513, 8.206, 5.526], [3.292, 6.947, 12.282], [8.765, 9.824, 6.459], [5.03, 0.634, 8.468], [2.208, 0.648, 5.702], [4.52, 0.564, 11.586], [9.118, 5.216, 12.724], [5.655, 7.234, 9.182], [8.026, 9.814, 11.636], [8.884, 1.785, 9.848], [8.962, 6.721, 6.65], [0.804, 2.093, 17.049], [8.94, 5.704, 7.93], [10.147, 10.12, 5.614], [5.733, 5.129, 15.062], [7.987, 1.631, 8.445], [7.657, 6.452, 5.679], [0.04, 3.918, 9.087], [5.44, 9.821, 7.576], [5.764, 9.775, 5.969], [8.961, 4.293, 8.726], [5.27, 9.264, 15.512], [6.709, 8.888, 11.492], [0.935, 1.302, 9.593], [3.611, 1.467, 6.051], [2.461, 5.691, 5.538], [9.723, 7.564, 16.74], [8.666, 0.412, 7.648], [0.003, 4.371, 12.597], [1.766, 6.825, 7.785], [0.937, 10.118, 9.327], [6.324, 6.992, 7.723], [8.149, 4.466, 10.102], [4.388, 3.129, 13.091], [6.371, 1.542, 8.518], [6.106, 6.777, 6.118], [2.043, 9.353, 10.171], [8.414, 3.063, 7.796], [5.112, 5.533, 5.715], [3.033, 0.451, 12.156], [1.471, 6.856, 6.176], [6.366, 8.505, 9.961], [9.989, 9.56, 9.911], [4.819, 0.511, 5.374], [3.94, 1.624, 17.251], [8.879, 8.308, 7.055], [3.546, 4.196, 12.15], [3.632, 4.993, 7.761], [3.628, 3.132, 5.728], [1.192, 5.389, 12.178], [0.082, 3.04, 11.542], [9.636, 9.571, 11.506], [5.126, 2.023, 12.098], [1.202, 9.896, 6.121], [1.726, 8.403, 5.641], [2.74, 5.565, 11.66], [1.096, 9.805, 7.725], [4.09, 7.516, 8.804], [7.354, 10.024, 5.642], [0.383, 3.63, 13.994], [3.464, 2.336, 14.127], [10.384, 2.486, 9.965], [10.402, 6.494, 5.908], [4.099, 9.361, 25.192], [9.356, 9.356, 25.204], [5.245, 0.608, 25.626], [3.112, 9.438, 21.549], [1.234, 2.421, 19.904], [0.319, 2.356, 23.807], [9.738, 8.896, 20.688], [5.571, 5.86, 23.807], [5.242, 4.11, 25.621], [5.715, 7.008, 18.11], [4.095, 5.857, 25.191], [8.101, 2.356, 23.621], [5.847, 7.221, 20.097], [1.436, 0.608, 24.089], [2.847, 7.578, 17.82], [0.552, 7.556, 20.01], [4.494, 5.656, 20.162], [8.174, 5.559, 21.562], [0.322, 9.358, 23.809], [8.097, 5.859, 23.62], [1.632, 0.562, 21.917], [2.0, 4.15, 21.87], [7.248, 2.229, 19.473], [1.431, 7.606, 24.085], [2.464, 2.597, 18.017], [2.771, 2.235, 21.379], [1.792, 5.876, 19.895], [2.805, 0.612, 25.565], [8.214, 1.673, 17.478], [10.498, 7.602, 25.619], [3.061, 6.013, 21.434], [5.241, 7.608, 25.622], [4.358, 9.605, 18.593], [4.306, 7.861, 21.4], [8.06, 0.608, 25.582], [0.141, 0.168, 16.284], [4.096, 2.357, 25.194], [6.722, 0.604, 21.998], [2.844, 5.854, 23.602], [10.03, 4.682, 18.462], [1.433, 4.106, 24.087], [2.85, 9.369, 23.604], [0.043, 7.656, 18.116], [5.576, 9.361, 23.812], [7.769, 2.309, 21.391], [7.341, 5.844, 19.805], [2.802, 4.109, 25.56], [9.353, 2.353, 25.204], [0.316, 5.855, 23.804], [6.826, 4.077, 22.02], [8.056, 7.608, 25.577], [6.687, 4.108, 24.103], [10.498, 4.105, 25.621], [7.143, 7.499, 21.901], [2.849, 2.356, 23.603], [1.986, 9.246, 19.736], [2.802, 7.61, 25.554], [2.064, 10.078, 17.233], [7.926, 9.503, 21.412], [9.095, 0.791, 21.31], [9.351, 5.854, 25.203], [9.984, 6.15, 20.957], [8.055, 4.107, 25.577], [8.105, 9.366, 23.621], [0.346, 4.371, 20.147], [0.003, 0.605, 25.624], [1.744, 7.671, 21.887], [6.691, 0.609, 24.106], [6.775, 9.11, 19.818], [5.576, 2.358, 23.813], [6.686, 7.609, 24.104], [4.076, 0.611, 21.123], [8.858, 7.094, 13.901], [9.278, 3.742, 21.251], [7.655, 5.405, 17.638], [1.893, 8.857, 12.252], [6.368, 8.98, 17.312], [5.228, 1.15, 19.108], [4.749, 7.882, 13.916], [8.982, 1.028, 15.76], [6.907, 7.566, 12.455], [3.033, 9.035, 14.074], [0.148, 0.107, 12.233], [5.825, 4.582, 16.59], [10.014, 8.748, 15.67], [5.433, 9.755, 12.141], [9.614, 0.388, 18.218], [3.939, 5.814, 17.461], [7.015, 5.199, 11.659], [8.448, 3.538, 16.794], [4.392, 6.066, 15.166], [2.292, 4.36, 17.249], [5.603, 4.064, 13.744], [6.574, 0.634, 17.436], [8.129, 7.571, 17.089], [10.026, 8.18, 12.317], [3.526, 0.256, 15.408], [7.006, 6.037, 14.637], [0.068, 4.047, 16.284], [3.754, 2.771, 19.716], [0.194, 0.373, 20.057], [1.389, 1.71, 13.059]]}, "structure_after_r2SCAN": {"cell_angstrom": [10.5, 10.5, 31.0], "elements": "O O O Si O Si O Si O O O Si Si O Si O Si O O Si O O O Si Si O O O Si Si O Si O Si O Si O Si O Si O O Si O Si O O O O Si O O O O O O O O O O Si O Si O Si O O O O O Si O Hf Hf O Hf O O O O O O Hf O Hf Hf O Hf O Hf O O O O O Hf Hf Hf O O Hf O Hf O O O O Hf Hf O O O Hf O O O Hf O O Hf O O O Hf O O O O O O Hf O Hf O O O Hf O O Hf O O Hf O Sm O Sm Sm Sm Sm Sm O O O O O O O O Sm Sm O O O O O O O Sm O Sm O Sm Sm", "tags": "111010011010001111101001000000111001010101100100101101010011110010001110222112122122121111221112111212121121212122121122212221212111212212121221111111111111111111111111111111", "positions_angstrom": [[2.59, 5.618, 10.0], [1.608, 0.809, 14.991], [4.557, 0.34, 9.958], [3.048, 6.274, 8.606], [5.715, 5.955, 10.168], [3.704, 4.766, 6.141], [3.866, 1.414, 7.651], [2.943, 8.878, 18.036], [10.164, 5.916, 15.659], [5.513, 8.206, 5.526], [3.399, 6.787, 12.212], [8.765, 9.824, 6.459], [5.03, 0.634, 8.468], [2.208, 0.648, 5.702], [4.566, 0.436, 11.548], [9.131, 5.136, 12.683], [5.648, 7.2, 9.17], [8.04, 9.709, 11.646], [8.89, 1.76, 9.84], [8.962, 6.721, 6.65], [0.312, 1.648, 17.366], [8.94, 5.704, 7.93], [10.147, 10.12, 5.614], [5.662, 4.82, 15.034], [7.987, 1.631, 8.445], [7.657, 6.452, 5.679], [0.04, 3.918, 9.087], [5.44, 9.821, 7.576], [5.764, 9.775, 5.969], [8.961, 4.293, 8.726], [5.587, 9.089, 15.264], [6.725, 8.789, 11.496], [0.956, 1.288, 9.62], [3.611, 1.467, 6.051], [2.461, 5.691, 5.538], [10.031, 7.314, 16.494], [8.666, 0.412, 7.648], [0.027, 4.343, 12.513], [1.766, 6.825, 7.785], [0.958, 10.108, 9.324], [6.324, 6.992, 7.723], [8.156, 4.404, 10.094], [4.426, 3.055, 12.917], [6.371, 1.542, 8.518], [6.106, 6.777, 6.118], [2.064, 9.363, 10.181], [8.414, 3.063, 7.796], [5.112, 5.533, 5.715], [3.164, 0.274, 12.296], [1.471, 6.856, 6.176], [6.394, 8.441, 9.959], [10.007, 9.561, 9.905], [4.819, 0.511, 5.374], [4.007, 1.275, 16.997], [8.879, 8.308, 7.055], [3.584, 4.073, 11.947], [3.632, 4.993, 7.761], [3.628, 3.132, 5.728], [1.226, 5.37, 12.136], [0.082, 3.026, 11.477], [9.642, 9.471, 11.486], [5.171, 1.915, 11.988], [1.202, 9.896, 6.121], [1.726, 8.403, 5.641], [2.766, 5.46, 11.576], [1.096, 9.805, 7.725], [4.09, 7.516, 8.804], [7.354, 10.024, 5.642], [0.469, 3.561, 13.853], [3.52, 2.368, 14.005], [10.382, 2.472, 9.919], [10.402, 6.494, 5.908], [4.266, 8.99, 24.909], [9.523, 8.985, 24.921], [5.413, 0.237, 25.343], [3.278, 9.127, 21.277], [1.262, 2.026, 19.753], [0.486, 1.985, 23.524], [9.857, 8.492, 20.446], [5.738, 5.489, 23.524], [5.409, 3.739, 25.338], [5.845, 6.787, 17.862], [4.262, 5.486, 24.908], [8.269, 1.985, 23.338], [5.999, 6.938, 19.841], [1.604, 0.237, 23.806], [2.943, 7.459, 17.331], [0.686, 7.185, 19.841], [4.658, 5.312, 19.876], [8.34, 5.2, 21.275], [0.489, 8.986, 23.526], [8.264, 5.488, 23.337], [1.756, 0.142, 21.656], [2.15, 3.813, 21.592], [7.534, 1.918, 19.162], [1.599, 7.235, 23.802], [2.393, 1.936, 17.806], [2.8, 1.839, 21.142], [2.005, 5.544, 19.539], [2.973, 0.241, 25.281], [8.326, 1.444, 17.12], [10.666, 7.231, 25.336], [3.211, 5.659, 21.165], [5.408, 7.237, 25.339], [4.43, 9.37, 18.423], [4.438, 7.495, 21.144], [8.227, 0.237, 25.299], [0.179, -0.093, 16.008], [4.263, 1.986, 24.911], [6.907, 0.281, 21.72], [3.012, 5.483, 23.319], [10.003, 4.484, 18.266], [1.6, 3.735, 23.804], [3.018, 8.998, 23.321], [0.183, 7.454, 17.942], [5.744, 8.99, 23.529], [8.017, 1.949, 21.098], [7.501, 5.591, 19.551], [2.969, 3.738, 25.277], [9.521, 1.982, 24.92], [0.484, 5.484, 23.52], [7.005, 3.711, 21.729], [8.223, 7.237, 25.294], [6.854, 3.737, 23.82], [10.666, 3.734, 25.338], [7.292, 7.157, 21.649], [3.016, 1.984, 23.32], [2.146, 8.773, 19.557], [2.97, 7.239, 25.271], [1.946, 10.072, 17.468], [8.102, 9.172, 21.165], [9.275, 0.41, 20.911], [9.518, 5.483, 24.92], [10.208, 5.734, 20.776], [8.223, 3.736, 25.294], [8.273, 8.994, 23.338], [0.503, 4.014, 19.807], [0.17, 0.234, 25.341], [1.893, 7.266, 21.645], [6.858, 0.238, 23.823], [6.912, 8.822, 19.582], [5.743, 1.987, 23.53], [6.853, 7.238, 23.821], [4.21, 0.327, 20.951], [8.824, 7.03, 13.902], [9.461, 3.394, 20.962], [7.743, 5.206, 17.299], [1.894, 8.611, 12.254], [6.719, 8.827, 17.111], [5.373, 0.941, 18.873], [4.783, 7.539, 13.959], [9.134, 0.816, 15.343], [6.879, 7.454, 12.444], [3.028, 8.819, 14.161], [0.125, -0.043, 12.32], [5.785, 4.185, 16.512], [10.402, 8.46, 15.39], [5.481, 9.679, 12.124], [9.234, -0.392, 17.713], [3.846, 5.43, 17.509], [6.931, 5.047, 11.667], [8.477, 3.296, 16.416], [4.272, 5.653, 15.122], [2.23, 3.765, 17.191], [5.659, 3.919, 13.597], [6.611, 0.584, 17.002], [8.386, 7.377, 16.553], [10.005, 8.039, 12.21], [3.931, 0.211, 14.988], [6.904, 5.827, 14.717], [0.174, 3.72, 16.091], [3.695, 2.394, 19.4], [0.237, -0.064, 19.354], [1.419, 1.634, 12.956]]}, "notes_on_the_results": {"known_limit": "Where our DFT code holds a lanthanide's 4f shell in the core, it uses pslibrary's PAW files with an added f projector. That projector was set by agreement with VASP, so a repeat in VASP isn't wholly independent. "}, "run_times": ["melt and quench of 2 cells with the learned potential PET-MAD, 64 runs (174 atoms): 2,109 to 6,602 s each on 4 vCPUs (AMD EPYC, Intel Xeon).", "r²SCAN relaxation in our DFT code, 126 runs (174 atoms): 210 to 1,578 s each on 16 vCPUs (AMD EPYC, Intel Xeon).", "HSE06 single point in our DFT code, 4 runs (174 atoms): 785 to 1,140 s each on 16 vCPUs (AMD EPYC, Intel Xeon)."]}